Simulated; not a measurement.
{"formula": "Y3Ir8In", "space_group": "R3m", "property": "orbital make-up of the electronic states", "method": {"name": "r²SCAN, with Löwdin's projections of the states", "program": "our DFT code", "known_error": "In our tests on 61 crystals, our DFT code and VASP agreed within 0.05 eV on a centre and 1 point on a share nine times in ten, but another choice of orbitals often changes a share by 10 to 60% of itself, and typically moves a centre by 0.1 eV, or by 0.3 for an early metal's d and 0.7 for a metal's p."}, "notes": ["Our DFT code projects the states on free atoms' orbitals, made orthogonal by Löwdin's method, and our own script averages over energy, so counts and shares are approximate.", "A shell's centre is the mean energy of the middle 80% of its filled states, over all its element's atoms, and its marks are the means around their 10% and 90% points. Its count includes its share of the bonds, so a formally empty shell has one too.", "Energies are from the Fermi level, and states are counted down to −12 eV, or −17 for Y 4d, In 5s and In 5p. A shell may have gaps between its marks, so its centre is a mean and needn't be a level. Weight in a distant band can pull a mark far out, and the centre too.", "Densities of states are of both spins, and are converged to about 5%, except beside narrow peaks and in dips. Those at the Fermi level are averaged over about 0.1 eV, so beside a steep edge they take in its tail.", "The rest of the states lies in shells that aren't named, such as most elements' outer s, or in no orbital, as between the atoms. Most metals' empty p shells aren't projected on, so their neighbours' counts and shares take in part of that weight.", "The d shell of Y is wide enough to take in part of the neighbours' states, so its weight in the filled states and at the Fermi level can be too high.", "These states are calculated without spin–orbit coupling, which would split In 5p and Ir 5d."], "values": {"filled_shells": {"Y 4d": {"electrons_per_atom": 2.2, "centre_eV": -2.96, "lower_mark_eV": -5.8, "upper_mark_eV": -0.7}, "Ir 5d": {"electrons_per_atom": 7.9, "centre_eV": -3.0, "lower_mark_eV": -5.4, "upper_mark_eV": -0.6}, "In 5s": {"electrons_per_atom": 1.2, "centre_eV": -6.45, "lower_mark_eV": -8.4, "upper_mark_eV": -1.3}, "In 5p": {"electrons_per_atom": 2.0, "centre_eV": -4.1, "lower_mark_eV": -6.6, "upper_mark_eV": -1.7}}, "states_at_the_fermi_level_per_eV_per_atom": 0.95, "mean_states_per_eV_per_atom_in_ranges_from_the_fermi_level": {"−1.5 to 0 eV": 1.07, "−0.3 to 0 eV": 1.24, "0 to 0.3 eV": 0.67, "0 to 1.5 eV": 0.62}, "shares_at_the_fermi_level_percent": {"Ir 5d": 78, "Y 4d": 12, "In 5s": 3, "In 5p": 1, "the rest": 6}, "states_at_the_fermi_level_per_eV_per_atom_of_its_element": {"Y 4d": 0.45, "Ir 5d": 1.11, "In 5s": 0.35, "In 5p": 0.16}}, "structure": {"cell": {"a": 5.31, "c": 26.023}, "sites": [["Y", "3a", 0, 0, 0], ["Y", "3a", 0, 0, 0.1276], ["Y", "3a", 0, 0, 0.5069], ["Ir", "3a", 0, 0, 0.3151], ["Ir", "3a", 0, 0, 0.8151], ["Ir", "9b", 0.167, 0.833, 0.3987], ["Ir", "9b", 0.1669, 0.8331, 0.8988], ["In", "3a", 0, 0, 0.6298]], "relaxed_in": "r²SCAN", "starting_structure": "a calculated one from the Alexandria database"}, "ground_state": {"method": "r²SCAN", "program": "our DFT code", "energy_above_hull_meV_per_atom": 32, "magnetic_order": "none"}, "notes_on_the_results": {"notes": ["Within 1.5 eV of the Fermi level the density of states, per eV and atom and averaged over about 0.1 eV, is highest (1.57) at −0.85 eV. Within 1.5 eV of the Fermi level it is lowest (0.42) at +1.25 eV."]}, "run_times": {"this_property": ["Our DFT code, r²SCAN single point with density of states (12 atoms, 8×8×8 k-mesh, 15×15×15 k-mesh for the density of states): 1.7 min on 16 vCPUs (Intel Xeon)."]}}